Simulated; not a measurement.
{"formula": "Ni5InP", "space_group": "P4/mmm", "property": "surface energy and work function", "of": {"face": "(0 0 1)", "terminations": ["2 Ni, with P at 1.27 Å beneath it as cut", "NiIn, with 2 Ni at 1.91 Å beneath it as cut"]}, "method": {"name": "r²SCAN on a slab", "program": "dft", "known_error": "In our r²SCAN tests, work functions were 0.2 eV too low on average and up to 0.7 (37 faces of 16 crystals), and five elements' mean surface energies within 21% of measurement; compounds' are untested."}, "notes": ["The slab has no spin, so any moment that Ni would take up at the face is left out.", "The surface stress is rough: in our test on one face of a metal, it went from 0.8 to 1.9 N/m with the mesh and the thickness.", "The cut breaks 30.0 Ni–In (2.64 Å) and 30.0 Ni–Ni (2.64 Å) bonds per nm², for the two new faces together.", "The slab's two sides differ, so its energy and stress are their means, and any pair of numbers is in the order of the terminations.", "The slab is bare and stoichiometric. A learned potential (PET-OMat) chose its cut and starting positions, from which r²SCAN relaxed it, with its middle held. A reconstruction may have been missed, and no other thickness was tried."], "structure": {"cell": {"a": 3.652, "c": 6.368}, "sites": [["Ni", "1a", 0, 0, 0], ["Ni", "4i", 0, 0.5, 0.3004], ["In", "1c", 0.5, 0.5, 0], ["P", "1b", 0, 0, 0.5]], "relaxed_in": "r²SCAN", "starting_structure": "a calculated one, made by putting other elements into a structure from the Materials Project or the Crystallography Open Database and relaxing it with the learned potential PET-OMat", "slab": {"atoms": 28, "thickness_A": 12.7, "surface_cell": {"a": 5.16, "b": 5.16, "gamma": 90.0}}}, "values": {"mean_surface_energy_J_per_m2": 1.78, "work_function_eV": [4.99, 4.4], "mean_tensile_surface_stress_averaged_over_directions_N_per_m": 2.8, "outer_atoms_move_out_from_slab_middle_A": [{"Ni": -0.17}, {"Ni": -0.19, "In": 0.15}]}, "ground_state": {"method": "r²SCAN", "program": "dft", "energy_above_hull_meV_per_atom": 0, "magnetic_order": "none"}, "notes_on_the_results": {"notes": ["Relaxing forms new Ni–Ni bonds of 2.48 Å in place of severed ones, and doubles the face's cell."]}, "run_times": {"this_property": ["The learned potential PET-OMat, first guess at the structure, which DFT may not use (7 atoms): 13 s on 4 vCPUs (AMD EPYC).", "The learned potential PET-OMat, screening and relaxations of candidate slabs, 4 runs (at most 112 atoms): from 31 s (1 face) to 4.4 min (13 faces) on 16 vCPUs, summing to 6.5 min.", "r²SCAN relaxation in a fixed cell, 5 runs (cell with vacuum): from 23 s (28 atoms, 49 k-points, 4 steps) to 60 s (56 atoms, 30 k-points, 4 steps) on 16 vCPUs, summing to 3.3 min.", "r²SCAN single point, 8 runs: from 14 s (14 atoms, 1,350 k-points) to 2.8 min (56 atoms, 64 k-points, cell with vacuum) on 16 vCPUs, summing to 6.3 min.", "r²SCAN single point, 2 runs (7 atoms): 68 s (2,430 k-points) and 87 s (2,520 k-points) on 4 vCPUs (Intel Xeon).", "Together these used 4.5 vCPU-hours.", "These runs were for 5 cuts of its faces together."]}}